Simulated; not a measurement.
{"formula": "Ba3Gd2IrO9", "space_group": "P-3m1", "property": "Mössbauer parameters", "of": {"nucleus": "155Gd"}, "method": {"name": "r²SCAN", "program": "dft", "known_error": "In our tests its isomer shifts missed 17 measured ones by 0.02 mm/s on average, of a range of 0.7."}, "notes": ["The parameters are for atoms at rest. Velocities are for the γ ray of 86.5 keV. The coupling is eQVzz, for the ground level's tabulated quadrupole moment Q of +1270 mb (Stone, IAEA, INDC(NDS)-0833, 2021).", "The isomer shift is against a source in SmPd₃, from the density at the nucleus by a straight line that is fitted to the measured shifts of 17 sites. Thirteen of those sites are in closely related silicides, and none is in an oxide. In our tests on three metals, Vzz was 0.4 to 1.6 times the measured one.", "Spin–orbit coupling is left out, which can move the gradients at and beside Gd and Ir. In our tests it moved some heavy elements' by next to nothing, and Bi's in Bi₂Se₃ by over half.", "The gradients are those of the magnetic state, whose order, uneven filling of the orbitals or slight distortion can give a site a gradient or an asymmetry that the structure's symmetry forbids.", "The remaining notes are on the crystal's structure and ground state.", "The magnetic orders were compared without spin–orbit coupling, which is strong on Ir, and can change which is lowest.", "r²SCAN can choose the wrong magnetic order, or give one to a crystal that really has none."], "caution": "The crystal's structure or ground state is in some doubt; see the notes after the results.", "values": {"sites": {"Gd": {"isomer_shift_mm_per_s": 0.37, "quadrupole_coupling_mm_per_s": -0.18, "Vzz_1e21_V_per_m2": -0.41, "asymmetry": 0, "Vzz_axis": "along c"}}}, "structure": {"cell": {"a": 6.082, "c": 7.393}, "sites": [["Ba", "1a", 0, 0, 0], ["Ba", "2d", "1/3", "2/3", 0.3169], ["Gd", "2d", "1/3", "2/3", 0.8251], ["Ir", "1b", 0, 0, 0.5], ["O", "3e", 0.5, 0, 0], ["O", "6i", 0.1506, 0.8494, 0.649]], "relaxed_in": "r²SCAN", "starting_structure": "a guess, made by putting other elements into another crystal's structure, and relaxing or resizing it with learned potentials"}, "ground_state": {"method": "r²SCAN", "program": "dft", "energy_above_hull_meV_per_atom": 2, "magnetic_order": "ferrimagnetic"}, "notes_on_the_results": {"notes": ["No hyperfine field is given, since in our tests at Eu and Gd its contact part was 3 to 8 times the whole measured field.", "The remaining notes are on the crystal's structure and ground state.", "Without a U, the gap in r²SCAN of a compound with moments on an open d shell can be several times too narrow."]}, "run_times": {"this_property": ["r²SCAN single point with electric field gradients (15 atoms, 144 k-points, spin-polarised): 2.3 min on 4 vCPUs (Intel Xeon)."]}}